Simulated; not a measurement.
{"conductor": "Ru (hcp)", "grain_boundary": "asymmetric 64° boundary (8 -9 1 12)/(3 2 -5 -18)", "guest": "C", "series": ["One C atom in each repeat of the asymmetric 64° boundary (8 -9 1 12)/(3 2 -5 -18) of Ru (hcp)"], "method_of_the_energies": "Plane-wave PAW DFT in our DFT code, at 0 K, without vibrations or spin–orbit coupling. The periodic cell has 288 atoms, and two boundaries about 16 Å apart, which an inversion makes alike. r²SCAN relaxed its atoms (to 0.015 eV/Å, on a coarser mesh, and without the program's test for saddles) and its third vector. The energies are single points on a mesh of 16 k-points in the whole zone, in a single layer along the normal, with a Gaussian smearing of 0.15 eV extrapolated to none, and with the search for lower electronic states on. Those in PBEsol and RPBE are on r²SCAN's structures, scaled evenly to each method's own bulk volume. The plane waves fade out smoothly around 540 eV in r²SCAN, 510 eV in PBEsol and 510 eV in RPBE. The segregation energy is the cost of moving the guest to the boundary from the perfect crystal, so a negative one favours the boundary. In the perfect crystal the guest has the lowest of 3 forms that r²SCAN relaxed, in holes that a learned potential proposed or in an atom's place. That cell is fixed, and has 144 sites and 66 k-points. Any of the host's atoms that are gained or lost count at the bulk's energy. The clean boundary has the same cutoffs and k-points.", "method_of_the_resistance": "Landauer transmission at zero bias between two semi-infinite perfect crystals, from plane-wave PAW DFT in our DFT code, in r²SCAN, PBEsol and LAK (the meta-GGA of Lebeda, Aschebrock and Kümmel), all on one structure. The junction's potential comes from a slab of 420 atoms, with about 15 Å or more of each crystal, k-points that span 38 Å or more, a Gaussian smearing of 0.1 eV and no search for lower electronic states. Each crystal's potential comes from a bulk run of its own. The plane waves fade out smoothly around 540 eV in r²SCAN, 510 eV in PBEsol and 570 eV in LAK. The conductance per area, G, is averaged over the electrons' energies at 300 K, with the atoms at rest, and is summed over 42 inequivalent k-points in r²SCAN, on a fixed mesh of 10×8. With G₁ and G₂ the perfect crystals' ballistic conductances, the specific resistance is 1/G − (1/G₁ + 1/G₂)/2, a formula that takes the arriving electrons' directions to be randomised. 1 fΩ m² is 10⁻¹⁵ Ω m². The junction is one boundary of the periodic cell, cut midway to the next on each side, and not relaxed again. The program's second, refined self-consistent run was left out.", "structure_found_by": "The clean boundary is the lowest that r²SCAN relaxed after a search on learned potentials. The learned potential PET-MAD relaxed one C atom in each of 186 of the boundary's holes, which gave 106 unlike sites that lie within 4 Å of its plane and beside a disturbed atom. This series takes that potential's three lowest, and others spread evenly over its ranks. This one was number 66 from the lowest, and r²SCAN relaxed it, with no annealing. The guests repeat with the cell.", "tests": "For three lone O and C atoms at such boundaries in Ru and Cu, finer meshes at the boundary changed the segregation energy by at most 0.025 eV (2.5%). A finer sum over k-points, with 15 Å of each crystal in place of 11, changed the added resistance by at most 3% of itself. Thicker grains weren't tested with a guest. Without one, grains about 1.7 times as thick changed the resistance by 7% in MoSi2, by 4% in Cu and by under 2% in seven other conductors. On 15 ordered grain boundaries in 11 conductors, 25 Å of each crystal in the slab changed the resistance by at most 0.5%. As a second code, SIESTA with TBtrans repeated 21 of our smaller general boundaries and faults in PBEsol, on the same structures and by the same formula. Of those, 9 had guests, and all were drawn at random. Our DFT code's whole resistance differed from SIESTA's by a median 0.9%, and by at most 19%.", "lab_check": "We found no usable measurement of what a known amount of an impurity adds to a boundary's resistance. On elemental metals' clean boundaries this method missed its lab check, as in earlier studies, since real polycrystals resisted up to several times as much. These energies haven't been compared with measurements.", "geometry": {"chosen": "At random, from the boundaries with unlike planes on the two sides that fit a small periodic cell, are turned by over 15° and lie over 10° from a symmetric one. It stands for a general boundary, but isn't a draw from a real film's.", "lower grain": {"plane": "(8 -9 1 12)", "along_x": "[-2 -5 7 -3]"}, "upper grain": {"plane": "(3 2 -5 -18)", "along_x": "[-5 -2 7 -3]"}, "disorientation_deg": 64, "that_smallest_equivalent_rotation's_axis_from_the_boundary's_normal_deg": 71, "largest_strain_of_either_grain_in_the_plane_percent": 0.09, "r²SCAN_lattice_constants_A": [2.704, 2.704, 4.262]}, "guests_per_nm2": 0.8, "segregation_energy_eV": {"r²SCAN": -0.63, "PBEsol": -0.54, "RPBE": -0.48}, "resistance": {"r²SCAN": {"specific_resistance_fOhm_m2": 0.675, "conductance_per_fOhm_m2": 0.7971, "perfect_crystal's_ballistic_conductance_per_fOhm_m2": {"lower grain": 1.69, "upper grain": 1.76}, "percent_of_channels_reflected": {"lower grain": 52.9, "upper grain": 54.8}, "percent_that_must_reflect_for_want_of_a_channel_at_the_same_wavevector_of_this_cell": {"lower grain": 2.0, "upper grain": 6.0}, "change_in_the_resistance_on_every_other_k_point_percent": -0.1}, "PBEsol": {"specific_resistance_fOhm_m2": 0.674, "conductance_per_fOhm_m2": 0.7958, "perfect_crystal's_ballistic_conductance_per_fOhm_m2": {"lower grain": 1.68, "upper grain": 1.75}, "percent_of_channels_reflected": {"lower grain": 52.7, "upper grain": 54.6}, "percent_that_must_reflect_for_want_of_a_channel_at_the_same_wavevector_of_this_cell": {"lower grain": 2.0, "upper grain": 6.0}, "change_in_the_resistance_on_every_other_k_point_percent": 0.0}, "LAK": {"specific_resistance_fOhm_m2": 0.683, "conductance_per_fOhm_m2": 0.7933, "perfect_crystal's_ballistic_conductance_per_fOhm_m2": {"lower grain": 1.7, "upper grain": 1.77}, "percent_of_channels_reflected": {"lower grain": 53.2, "upper grain": 55.2}, "percent_that_must_reflect_for_want_of_a_channel_at_the_same_wavevector_of_this_cell": {"lower grain": 2.0, "upper grain": 6.0}, "change_in_the_resistance_on_every_other_k_point_percent": -0.2}}, "its_range_across_methods_as_percent_of_their_mean": 1.4, "resistivity_that_one_such_boundary_across_a_line_every_10_nm_would_add_uOhm_cm": {"r²SCAN": 6.75, "PBEsol": 6.74, "LAK": 6.83}, "the_clean_boundary": {"r²SCAN_energy_J_m2": 2.11, "specific_resistance_fOhm_m2": {"r²SCAN": 0.692, "PBEsol": 0.692, "LAK": 0.699}}, "added_resistance": {"fOhm_m2": {"r²SCAN": -0.017, "PBEsol": -0.017, "LAK": -0.015}, "as_percent_of_the_clean": {"r²SCAN": -2.4, "PBEsol": -2.5, "LAK": -2.2}, "agreement": "Every method has the resistance fall.", "fOhm_m2_on_every_other_k_point": {"r²SCAN": -0.018, "PBEsol": -0.02, "LAK": -0.016}}, "the_boundary": {"about": "In r²SCAN, against the perfect crystal with as many atoms. An atom is disturbed if its dozen or so nearest neighbours lie, as a root mean square, over 0.26 Å from their places on either side. Those counts, the distances and the holes are of the host's atoms alone. A guest's neighbours reach to 1.25 times its shortest bond to another element, allowing for the atoms' sizes.", "guests": [{"height_over_the_boundary's_plane_A": -1.0, "neighbours_A": [["Ru", 1.91], ["Ru", 1.97], ["Ru", 2.01], ["Ru", 2.1], ["Ru", 2.28]], "Voronoi_volume_A3": 10.1, "Bader_charge_e": -0.77}], "the_guest_in_the_bulk": {"sort": "an added atom", "neighbours_A": [["Ru", 2.0], ["Ru", 2.0], ["Ru", 2.0], ["Ru", 2.0], ["Ru", 2.0], ["Ru", 2.0]], "Voronoi_volume_A3": 8.0, "Bader_charge_e": -0.9}, "farthest_that_a_host_atom_moved_A": 0.71, "with_the_guests": {"repeat's_area_A2": 124.5, "excess_volume_A3_per_A2": 0.33, "disturbed_atoms_per_nm2": 34.5, "thickness_of_their_layer_A": 5.5, "change_in_pairs_within_3.24_A_per_nm2": {"Ru–Ru": -20.9}, "shortest_distances_A": {"Ru–Ru": {"here": 2.33, "in_the_bulk": 2.64}}, "roomiest_hole's_distance_to_its_atoms_A": {"here": 2.22, "in_the_bulk": 1.89}}, "clean": {"repeat's_area_A2": 124.5, "excess_volume_A3_per_A2": 0.28, "disturbed_atoms_per_nm2": 32.9, "thickness_of_their_layer_A": 5.3, "change_in_pairs_within_3.24_A_per_nm2": {"Ru–Ru": -15.3}, "shortest_distances_A": {"Ru–Ru": {"here": 2.32, "in_the_bulk": 2.64}}, "roomiest_hole's_distance_to_its_atoms_A": {"here": 2.22, "in_the_bulk": 1.89}}}, "structure": {"repeat_in_the_plane_A": [[10.6408, 0.0, 0.0], [1.3638, 11.6981, 0.0]], "lower_crystal": {"fills_the_heights_below_A": 0.0, "vectors_A": [[-10.6408, 0.0, 0.0], [-1.3638, -11.6981, 0.0], [2.4041, -1.2175, 0.2169]], "atoms_A": [["Ru", 1.792, 7.584, -2.567], ["Ru", 1.282, 7.027, -0.036]]}, "atoms_between_A": [["Ru", 10.722, 4.664, 0.048], ["Ru", 3.677, 5.817, 0.181], ["Ru", 2.485, 3.451, 0.246], ["Ru", 6.098, 4.592, 0.398], ["Ru", 4.899, 2.234, 0.481], ["Ru", 8.487, 3.376, 0.632], ["Ru", 7.29, 1.021, 0.698], ["Ru", 0.241, 2.149, 0.831], ["Ru", 11.052, 11.493, 0.886], ["Ru", 2.669, 0.937, 1.06], ["Ru", 2.845, 10.291, 1.134], ["Ru", 6.412, 11.421, 1.263], ["Ru", 5.223, 9.051, 1.33], ["Ru", 8.831, 10.196, 1.47], ["Ru", 7.631, 7.858, 1.536], ["Ru", 11.242, 8.992, 1.681], ["Ru", 10.024, 6.616, 1.769], ["Ru", 3.009, 7.766, 1.895], ["Ru", 1.8, 5.425, 1.986], ["Ru", 5.405, 6.554, 2.154], ["Ru", 4.219, 4.198, 2.158], ["Ru", 7.79, 5.322, 2.355], ["Ru", 6.611, 2.975, 2.466], ["Ru", 10.22, 4.108, 2.574], ["Ru", 9.022, 1.752, 2.643], ["Ru", 1.968, 2.905, 2.759], ["Ru", 0.766, 0.538, 2.828], ["Ru", 4.426, 1.67, 3.047], ["Ru", 4.552, 11.036, 3.111], ["Ru", 6.769, 0.468, 3.28], ["Ru", 6.938, 9.835, 3.294], ["Ru", 10.551, 10.874, 3.412], ["Ru", 9.341, 8.575, 3.473], ["Ru", 1.135, 7.405, 3.669], ["Ru", 2.312, 9.735, 3.739], ["Ru", 4.69, 8.541, 3.857], ["Ru", 3.506, 6.198, 3.997], ["Ru", 7.112, 7.311, 4.091], ["Ru", 5.959, 4.927, 4.246], ["Ru", 9.52, 6.129, 4.272], ["Ru", 8.35, 3.728, 4.384], ["Ru", 1.362, 4.851, 4.525], ["Ru", 3.643, 3.717, 4.561], ["Ru", 10.77, 2.523, 4.659], ["Ru", 2.471, 1.247, 4.701], ["Ru", 6.153, 2.379, 5.023], ["Ru", 8.546, 1.013, 5.047], ["Ru", 4.864, 0.12, 5.225], ["Ru", 8.645, 10.487, 5.266], ["Ru", 0.252, 0.041, 5.367], ["Ru", 11.04, 9.395, 5.572], ["C", 6.919, 6.136, 5.666], ["Ru", 3.995, 10.388, 5.704], ["Ru", 6.376, 9.245, 5.716], ["Ru", 2.809, 8.111, 5.77], ["Ru", 5.107, 6.958, 5.941], ["Ru", 8.949, 8.015, 6.019], ["Ru", 11.228, 6.904, 6.045], ["Ru", 10.117, 4.469, 6.137], ["Ru", 3.997, 2.499, 6.531], ["Ru", 3.099, 5.425, 6.57], ["Ru", 8.539, 2.538, 6.809], ["Ru", 7.733, 4.934, 6.911], ["Ru", 2.155, 0.72, 7.1], ["Ru", 1.511, 3.247, 7.113], ["Ru", 6.787, 0.445, 7.177], ["Ru", 7.081, 7.449, 7.521], ["Ru", 1.88, 10.332, 7.535], ["Ru", 6.199, 2.993, 7.664], ["Ru", 6.46, 10.194, 7.895], ["Ru", 10.47, 1.164, 7.933], ["Ru", 0.87, 5.688, 8.028], ["Ru", 5.407, 5.514, 8.128], ["Ru", 10.716, 8.407, 8.134], ["Ru", 4.472, 0.899, 8.363], ["Ru", 4.678, 8.135, 8.397], ["Ru", 10.099, 10.891, 8.543], ["Ru", 9.806, 3.816, 8.56], ["Ru", 3.668, 3.614, 8.742], ["Ru", 9.078, 6.38, 8.827], ["Ru", 4.088, 10.638, 8.895], ["Ru", 7.996, 1.808, 9.142], ["Ru", 3.08, 6.157, 9.155], ["Ru", 8.383, 8.945, 9.215], ["Ru", 1.981, 1.627, 9.408], ["Ru", 7.325, 4.388, 9.534], ["Ru", 2.352, 8.684, 9.562], ["Ru", 7.712, 11.517, 9.72], ["Ru", 1.36, 4.08, 9.912], ["Ru", 6.593, 6.962, 9.954], ["Ru", 1.629, 11.29, 9.968], ["Ru", 5.6, 2.411, 10.17], ["Ru", 11.252, 6.768, 10.266], ["Ru", 5.938, 9.522, 10.353], ["Ru", 10.242, 2.144, 10.47], ["Ru", 4.906, 4.983, 10.611], ["Ru", 10.578, 9.317, 10.62], ["Ru", 3.871, 0.404, 10.808], ["Ru", 9.531, 4.773, 10.907], ["Ru", 4.219, 7.57, 10.996], ["Ru", 8.536, 0.159, 11.075], ["Ru", 3.224, 2.985, 11.269], ["Ru", 8.845, 7.329, 11.271], ["Ru", 3.521, 10.132, 11.411], ["Ru", 7.822, 2.769, 11.55], ["Ru", 2.507, 5.58, 11.688], ["Ru", 8.165, 9.886, 11.72], ["Ru", 1.486, 0.997, 11.912], ["Ru", 7.137, 5.343, 11.974], ["Ru", 1.813, 8.165, 12.091], ["Ru", 6.113, 0.773, 12.173], ["Ru", 0.776, 3.584, 12.359], ["Ru", 6.443, 7.924, 12.402], ["Ru", 11.777, 10.721, 12.534], ["Ru", 5.433, 3.359, 12.628], ["Ru", 10.733, 6.175, 12.764], ["Ru", 5.759, 10.483, 12.814], ["Ru", 9.714, 1.596, 12.978], ["Ru", 4.732, 5.943, 13.057], ["Ru", 10.056, 8.741, 13.178], ["Ru", 3.716, 1.364, 13.277], ["Ru", 9.027, 4.182, 13.424], ["Ru", 4.05, 8.508, 13.481], ["Ru", 9.358, 11.31, 13.612], ["Ru", 3.024, 3.954, 13.714], ["Ru", 8.342, 6.764, 13.853], ["Ru", 3.363, 11.079, 13.916], ["Ru", 7.312, 2.187, 14.069], ["Ru", 2.328, 6.537, 14.132], ["Ru", 7.649, 9.334, 14.271], ["Ru", 1.309, 1.961, 14.362], ["Ru", 6.622, 4.781, 14.509], ["Ru", 1.638, 9.103, 14.562], ["Ru", 5.6, 0.204, 14.705], ["Ru", 0.62, 4.55, 14.795], ["Ru", 5.93, 7.354, 14.927], ["Ru", 11.591, 11.671, 14.994], ["Ru", 4.906, 2.79, 15.149], ["Ru", 10.564, 7.128, 15.215], ["Ru", 5.248, 9.925, 15.364], ["Ru", 9.541, 2.557, 15.436], ["Ru", 4.216, 5.373, 15.587], ["Ru", 9.876, 9.69, 15.648], ["Ru", 3.188, 0.799, 15.793]], "upper_crystal": {"fills_the_heights_above_A": 15.831, "vectors_A": [[-10.6408, 0.0, 0.0], [-1.3638, -11.6981, 0.0], [-1.0267, -4.5604, 0.2167]], "atoms_A": [["Ru", 3.189, 0.807, 15.795], ["Ru", 1.993, -0.613, 13.917]]}}, "run_times": ["relaxations of the guest in the boundary's holes, on the learned potential PET-MAD (288 atoms): 1,376 s on 32 vCPUs (AMD EPYC).", "r²SCAN relaxation of the boundary with its guest, in our DFT code (288 atoms): 37 s on one H200.", "r²SCAN single points of the grains' perfect crystals, in our DFT code, 2 runs (2 atoms): 10 to 17 s each on one H200.", "r²SCAN relaxation of the clean boundary, in our DFT code (286 atoms): 11 s on one H200.", "relaxations of the guest in the perfect crystal's holes, on the learned potential PET-MAD (145 atoms): 63 s on 16 vCPUs (Intel Xeon).", "r²SCAN relaxation of the guest in the perfect crystal, in our DFT code, 3 runs (144 to 145 atoms): 190 to 307 s each on 16 vCPUs (AMD EPYC).", "r²SCAN single point of the perfect supercell, in our DFT code (144 atoms): 56 s on 16 vCPUs (AMD EPYC).", "r²SCAN single point of the guest in the perfect crystal, in our DFT code (145 atoms): 96 s on one H200.", "r²SCAN single point of the perfect supercell, in our DFT code (144 atoms): 72 s on one H200.", "PBEsol relaxation of the bulk, in our DFT code (2 atoms): 8 s on 16 vCPUs (AMD EPYC).", "PBEsol single point of the guest in the perfect crystal, in our DFT code (145 atoms): 54 s on one H200.", "PBEsol single point of the perfect supercell, in our DFT code (144 atoms): 40 s on one H200.", "RPBE relaxation of the bulk, in our DFT code (2 atoms): 9 s on 16 vCPUs (AMD EPYC).", "RPBE single point of the guest in the perfect crystal, in our DFT code (145 atoms): 67 s on one H200.", "RPBE single point of the perfect supercell, in our DFT code (144 atoms): 44 s on one H200.", "r²SCAN single point of the bicrystal with its guests, in our DFT code (288 atoms): 128 s on one H200.", "PBEsol single point of the bicrystal with its guests, in our DFT code (288 atoms): 64 s on one H200.", "PBEsol single points of the grains' perfect crystals, in our DFT code (2 atoms): 16 s on one H200.", "RPBE single point of the bicrystal with its guests, in our DFT code (288 atoms): 57 s on one H200.", "RPBE single points of the grains' perfect crystals, in our DFT code (2 atoms): 11 s on one H200.", "r²SCAN single point of the bicrystal, in our DFT code (286 atoms): 116 s on one H200.", "PBEsol single point of the bicrystal, in our DFT code (286 atoms): 81 s on one H200.", "RPBE single point of the bicrystal, in our DFT code (286 atoms): 64 s on one H200.", "r²SCAN transmission in our DFT code, 2 runs (419 to 420 atoms): 437 to 439 s each on one H200.", "PBEsol transmission in our DFT code, 2 runs (419 to 420 atoms): 388 to 397 s each on one H200.", "LAK transmission in our DFT code, 2 runs (419 to 420 atoms): 487 to 494 s each on one H200.", "r²SCAN relaxation of the boundary with its guests taken out again, in our DFT code (286 atoms): 22 s on one H200."]}